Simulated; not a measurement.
{"step": "Zn(C2H5)2Cl* → Zn(C2H5)Cl* + C2H5*", "face": "Cu(111)", "about": "Part of a network of reactions for the thermal atomic layer deposition of Cu on itself. The slab was cut from the crystal at rev-vdW-DF2's lattice (a = 3.608 Å), and is 6.2 Å thick, with its lowest 50% of atoms held. In rev-vdW-DF2's tests of this slab with Cl, CO and an adatom, a finer k-mesh than the energies' moved an energy of adsorption by up to 0.02 eV (1.4%), a wider cell (where the site was the same) by 0.03 eV (2.2%), and more held layers by 0.04 eV (3.0%), where the percentages are of those energies' mean size.", "method": "Plane-wave PAW DFT in our DFT code. rev-vdW-DF2 made the structures and vibrations, from starts that learned potentials proposed, and r²SCAN+rVV10, optB88-vdW and RPBE are single points on those structures. optB88-vdW is close kin to rev-vdW-DF2, so their agreement shows little, and RPBE has no dispersion, so it binds large fragments too weakly. A star marks what is adsorbed. Each fragment is alone in its cell on a clean face, where a film that grows is crowded and rough. Energies are electronic, with no zero-point energy unless they say so. The slab is Cu64, with its lowest 32 atoms held, in a cell of 0.90 nm² by 27.5 Å, with a dipole correction. Its k-mesh is 2×2 shifted for structures and 4×4 shifted for energies, which are extrapolated from a Gaussian smearing of 0.2 eV. Each energy had a search for lower electronic states. rev-vdW-DF2's also tested for a magnet, and the other methods have spin only where it found one. Wavenumbers are with the slab held still, so by the reduced mass the stretch of a bond to one of its atoms is too low, by up to about half where that atom is much the lighter. Reactants and products are each at their lowest found, and apart, from runs that aren't among those timed here. Atoms count as bonded within 1.22 times the sum of their covalent radii plus 0.1 Å, and hollows of different stacking aren't told apart.", "search": "The learned potential PET-MAD began 18 scans and 40 guesses with the bonds half made, and refined the lowest. Another learned potential climbed from 32 copies of the lowest tops. DFT tried 3 of the lowest paths, and a lower one may exist. Moves between sites and conformers are taken to be faster than the step. One calculator jumped between all these structures, which is the likely cause of any warning on its trajectory's energy.", "known_errors": ["Against 15 barriers of small molecules on Ru, Rh, Ir and NiAl, derived from measurements (three are those of functionals that match molecular beams, one of them RPBE), the mean absolute error was 0.41 eV (46% of the mean size) in rev-vdW-DF2, 0.50 (55%) in r²SCAN+rVV10, 0.35 (39%) in optB88-vdW and 0.16 (18%) in RPBE. On average rev-vdW-DF2 put the 7 from the gas 0.56 eV (77%) too low, the 5 splittings on the surface 0.29 eV (31%) too low and the 3 recombinations 0.28 eV (22%) too high. In rev-vdW-DF2, 29 differences between them of over 0.2 eV (0.87 on average) were 58% off, and 86% had the right sign. So rev-vdW-DF2 missed our pass mark (0.2 eV and 25%, with differences under 50% off and 85% right in sign). RPBE met it. Trends between faces are barely tested. No measured case had a halogen, a precursor or a large ligand, or was on Mo or a silicide.", "In all 26 whole reactions that were checked against tabulated enthalpies (of metal halides, carbonyls and RuO₄), all four methods put the way from the gaseous precursor to the film too far uphill, by a mean 1.6 to 1.9 eV a molecule (47% to 57% of the mean size). Their spread doesn't show this error, and how it's shared among the steps is unknown.", "A random 162 steps were searched again on PET-MAD alone, about three times as hard and from another seed. In rev-vdW-DF2 its top was over 0.1 eV lower (about 14% of a typical barrier) in 24, and that much higher in 11. Only 10 of the lower ones were converged saddles that lead to the products, and those were at most 0.5 eV lower.", "As a test of the program alone, VASP made r²SCAN+rVV10 single points on the same structures for 1099 steps of smaller fragments without spin. Its barriers differed from our DFT code's by a mean 0.004 eV (0.6% of their mean size), and by at most 0.03."], "outcome": "In DFT a rough band between a minimum of the reactants and one of the products showed no saddle above both, so the top is the highest minimum on it.", "in_rev-vdW-DF2": {"apart": {"C2H5*": "C to 2 Cu"}, "along_the_path": {"before": {"eV_against_the_top_on_the_structures_mesh": 0.0, "parting_Zn1–C9_Å": 2.67, "bonded": "C to 1 Cu; Cl to 1 Cu"}, "top": {"eV_against_the_top_on_the_structures_mesh": 0.0, "parting_Zn1–C9_Å": 2.67, "bonded": "C to 1 Cu; Cl to 1 Cu"}, "after": {"eV_against_the_top_on_the_structures_mesh": -0.99, "parting_Zn1–C9_Å": 4.25, "bonded": "Zn to 3 Cu; C to 1 Cu; Cl to 3 Cu"}}, "at_the_top": {"bonds_to_the_slab_Å": {"C9–Cu(s)": [2.03], "Cl16–Cu(s)": [2.65]}, "own_bonds_Å": {"Zn1–C2": 1.95, "C2–C5": 1.53, "C9–C12": 1.53, "Zn1–Cl16": 2.18}, "bader_charge_e": -0.28, "bader_charges_e": {"Zn1": 0.83, "C2": -0.26, "C5": 0.05, "C9": -0.21, "C12": 0.03, "Cl16": -0.58}, "work_function_eV": {"clean": 5.02, "with_it": 4.09}, "d_band_centre_of_the_bonded_atoms_when_clean_eV": -2.44, "largest_move_of_a_slab_atom_Å": 0.19, "wavenumbers_cm-1": "8 19 28 32 39 57 68 93 105 121 137 192 218 228 240 322 411 531 633 675 855 866 923 946 980 1002 1040 1166 1180 1219 1352 1370 1392 1409 1428 1433 1452 1454 2845 2895 2918 2925 2942 2951 2979 2980 2984 3010", "structure_Å": "Zn1 0.00 0.00 4.03; C2 0.11 0.97 5.72; H3 1.15 0.88 6.06; H4 -0.05 2.03 5.47; C5 -0.87 0.50 6.79; H6 -0.72 -0.56 7.05; H7 -0.76 1.09 7.72; H8 -1.92 0.61 6.47; C9 1.30 1.47 2.22; H10 0.21 1.56 2.42; H11 1.67 0.46 2.47; C12 2.10 2.56 2.93; H13 1.98 2.51 4.03; H14 3.17 2.48 2.70; H15 1.78 3.57 2.61; Cl16 -0.48 -1.55 2.57; Cu(s) 1.31 1.39 0.19; Cu(s) 0.00 -0.86 0.06"}}, "notes": ["Zn(C2H5)2Cl* has no energy, as it relaxed to Zn(C2H5)* + C2H5* + Cl*.", "Zn(C2H5)Cl* has no energy, as it relaxed to Zn(C2H5)* + Cl*.", "Past the top further bonds part, to give Zn(C2H5)* + C2H5* + Cl*, so the path doesn't end at the equation's products, and any backward rate follows only from detailed balance."], "run_times": ["a search for a fragment's poses with the learned potential PET-MAD (80 atoms): 1,635 s on 16 vCPUs (Intel Xeon).", "a search for a step's saddles with the learned potential PET-MAD (80 atoms): 1,906 s on 16 vCPUs (Intel Xeon).", "rev-vdW-DF2 search for a saddle and its ends in our DFT code, with the learned potential PET-MAD choosing the steps (80 atoms): 3,497 s on 16 vCPUs (Intel Xeon).", "rev-vdW-DF2 relaxation of a slab in our DFT code (64 atoms): 33 s on 16 vCPUs (AMD EPYC).", "rev-vdW-DF2 single point on a slab in our DFT code, with a search for lower electronic states, 3 runs (64 to 80 atoms): 21 to 1,090 s each on 16 vCPUs (AMD EPYC, Intel Xeon).", "r²SCAN+rVV10 single point on a slab in our DFT code, with a search for lower electronic states, 2 runs (64 to 80 atoms): 325 to 349 s each on 16 vCPUs (AMD EPYC, Intel Xeon).", "optB88-vdW single point on a slab in our DFT code, with a search for lower electronic states, 2 runs (64 to 80 atoms): 84 to 155 s each on 16 vCPUs (AMD EPYC, Intel Xeon).", "RPBE single point on a slab in our DFT code, with a search for lower electronic states, 2 runs (64 to 80 atoms): 79 to 87 s each on 16 vCPUs (AMD EPYC, Intel Xeon).", "searches for saddles and their ends with a learned potential, and not DFT (80 atoms): 22 s on one shared H100.", "rev-vdW-DF2 force constants of an adsorbate by finite differences in our DFT code, 3 runs (80 atoms): 577 to 1,687 s each on 16 vCPUs (AMD EPYC, Intel Xeon)."]}